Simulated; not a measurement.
{"formula": "Y4InSnN", "space_group": "Cmcm", "property": "optical response and colour of a metal", "method": {"name": "r²SCAN", "program": "dft", "known_error": "In our tests on 21 metals, its reflectance near 633 nm missed the measured one by 4 percentage points in the median, but by 19 to 28 in copper, TiN and AuAl₂, and in an earlier test by 38 in VN."}, "notes": ["The spectrum is that of independent particles, without local fields or spin–orbit coupling. The free electrons' damping isn't calculated, but taken as 0.1 eV. The transitions between bands are smeared by 0.1 eV, and their lifetimes, which would smooth peaks and dips, are left out.", "A reflectance is a flat surface's at normal incidence, and the colour is that of its mirror reflection in daylight. They and ε are means over polarisations. The film is free-standing and has that mean ε, and the sunlight is AM1.5G. The sphere is far smaller than the wavelength, and a value for a range is a mean over photon energy."], "caution": "Some of these results are doubtful; see the notes after them.", "structure": {"cell": {"a": 6.639, "b": 16.077, "c": 6.638}, "sites": [["Y", "4c", 0, 0.0875, 0.25], ["Y", "4c", 0, 0.4107, 0.25], ["Y", "8d", 0.25, 0.25, 0], ["In", "4c", 0, 0.8896, 0.25], ["Sn", "4c", 0, 0.6092, 0.25], ["N", "4c", 0, 0.2514, 0.25]], "relaxed_in": "r²SCAN", "starting_structure": "a calculated one from the Alexandria database"}, "values": {"unscreened_plasma_energy_of_free_electrons_eV": null, "polarisation_of_plasmon_and_onset": "none, as they are those of the mean ε", "lowest_plasmon_eV": null, "interband_onset_eV": null, "reflectance_percent": {"450 nm": 38, "550 nm": 40, "633 nm": 50, "650 nm": 51}, "permittivity_at_633_nm": {"ε1": -1.0, "ε2": 14}, "interband_ε2": {"0.5 eV": 17, "0.75 eV": 27, "1 eV": 25, "1.25 eV": 23, "1.5 eV": 24, "2 eV": 13, "3 eV": 8.6, "5 eV": 7.9}, "plasmonic_quality_−ε1/ε2_at_633_nm": 0.07, "colour_CIELAB": {"L*": 71, "a*": 5, "b*": 5, "C*": 8}, "sunlight_absorbed_by_an_opaque_piece_percent": 52, "daylight_through_a_10_nm_film_percent": 38, "width_of_hyperbolic_range_eV": 0.0, "absorption_of_a_small_sphere_in_water_um2_per_um3": {"400 to 700 nm": 20, "700 to 1350 nm": 4.9}, "mean_interband_ε2_from_800_to_2500_nm": 24}, "ground_state": {"method": "r²SCAN", "program": "dft", "energy_above_hull_meV_per_atom": 42, "magnetic_order": "none"}, "notes_on_the_results": {"notes": ["In this method it is a semimetal, whose few free carriers depend on how the Fermi level is smeared. Their plasma energy comes out about 1.1 eV (0.9 along a, 1.3 along b and 0.9 along c), which is too rough to count as a value, and the plasmon gets none either.", "Up to 8 eV, the mean ε₂ of the transitions between bands has a local peak of 28 at 0.8 eV. It is already over 1 at 0.3 eV, the lowest energy that is looked at, so no onset is given.", "At 633 nm, by axis, ε is −1.5 + 14i along a, 0.20 + 17i along b and −1.7 + 12i along c. Depending on the polarisation, it reflects 50% along a, 51% along b and 48% along c, a contrast of 3 points.", "The absorption of a small sphere of it in water has no strong, clear peak between 0.5 and 5 eV, but rises to 51 μm² per μm³ by 5 eV. The sphere's plasmon needs ε₁ near −3.5 and a small ε₂.", "From 4.55 eV to 5.65 eV, ε₁ is negative for one polarisation and positive for another, and that is the widest of several such stretches. But to count as hyperbolic it has to be larger in size than ε₂ in both, and no such range is 0.05 eV wide. Within that stretch it comes nearest at 5.45 eV, where ε is −2.6 + 6.5i along a, 4.5 + 11i along b and −1.8 + 6.8i along c.", "The remaining notes are on the crystal's structure and ground state.", "The ground state's bands, in r²SCAN, touch or overlap only slightly, and that functional can close a real gap."]}, "run_times": {"this_property": ["r²SCAN single point with independent-particle optics (14 atoms, 200 k-points, 100-point k-mesh for the optics, 215 bands, k·p interpolation between the k-points): 2.7 min on 4 vCPUs (AMD EPYC)."]}}